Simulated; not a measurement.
{"formula": "ZrSi2O6", "space_group": "C2/c", "property": "relaxed structure and formation energy", "method": {"name": "r²SCAN", "program": "dft", "known_error": "On oxides and halides in our tests, it missed measured formation enthalpies by 0.07 eV per atom and volumes by 1% on average. Its competing phases and elements may have used any of our builds. Put on one zero, their energies agreed within 0.13 meV per atom in nine of ten, but about one magnetic run in fifty ended in another state."}, "notes": ["A learned potential took the relaxation's first steps, and DFT finished it. No distortion of lower symmetry was looked for, except any that an order of spins or orbitals brings, so the crystal may be unstable against one.", "The hull is built from a list of measured and predicted phases of these elements, in the same method. Most of those were relaxed by a learned potential and then loosely by DFT, which in a few left the potential's cell as it was.", "In our tests the cohesive energies of 22 transition metals missed by 0.4 eV per atom on average, and a compound carries its elements' errors in proportion.", "A label such as O1 counts that element's sites, in the structure's order.", "The formation energy is relative to ω-Zr (lower in r²SCAN than its usual form), diamond Si and O₂ molecules.", "Our list of phases has no other structure of this formula, so none was compared.", "The gap in r²SCAN is typically 20 to 30% too narrow, by our tests."], "values": {"formation_energy_eV_per_atom": -3.23, "energy_above_hull_meV_per_atom": 58, "cohesive_energy_eV_per_atom": 6.79, "band_gap_eV": 5.59, "gap_is_direct": false, "least_direct_gap_eV": 5.67, "density_g_per_cm3": 3.5, "volume_Å3_per_atom": 12.84, "magnetic_order": "none", "dimensions_of_bonding": 3, "is_polar": false, "nearest_neighbours_Å": {"Si–O": 1.61, "Zr–O": 1.97}, "neighbours": {"Zr": "6 O (2 at 1.97, 2 at 2.11 and 2 at 2.25 Å) [ZrO₆ octahedron, uneven bonds, angles 76 to 104°]", "Si": "4 O (2 at 1.61, 1 at 1.62 and 1 at 1.65 Å) [SiO₄ tetrahedron, angles 105 to 114°]", "O1": "1 Si at 1.65 Å and 2 Zr at 2.11 and 2.25 Å", "O2": "1 Si at 1.61 Å and 1 Zr at 1.97 Å (Si–O–Zr 147°)", "O3": "2 Si at 1.61 and 1.62 Å (142° apart)"}, "shortest_distances_of_other_pairs_Å": {"Si–Si": 3.06, "Zr–Si": 3.32, "Zr–Zr": 3.45}, "lowest_mixture_of_other_formulas": [{"formula": "ZrSiO4", "space_group": "I4_1/amd", "share_of_atoms": 0.667, "formation_energy_eV_per_atom": -3.422, "structure_is_from": "the Materials Project"}, {"formula": "SiO2", "space_group": "P3_221", "share_of_atoms": 0.333, "formation_energy_eV_per_atom": -3.021, "structure_is_from": "the Materials Project"}], "energy_above_that_mixture_meV_per_atom": 58}, "structure": {"cell": {"a": 9.901, "b": 9.202, "c": 5.373, "beta": 109.2}, "sites": [["Zr", "4e", 0, 0.1175, 0.25], ["Si", "8f", 0.2011, 0.4208, 0.2432], ["O", "8f", 0.1228, 0.0643, 0.6418], ["O", "8f", 0.1447, 0.2553, 0.2124], ["O", "8f", 0.1442, 0.4998, 0.9595]], "relaxed_in": "r²SCAN", "before_relaxation": {"source": "a calculated one from the Alexandria database", "space_group": "C2/c", "cell": {"a": 10.047, "b": 9.317, "c": 5.431, "beta": 109.17}, "sites": [["Zr", "4e", 0, 0.1187, 0.25], ["Si", "8f", 0.2023, 0.4213, 0.2457], ["O", "8f", 0.1225, 0.0639, 0.6404], ["O", "8f", 0.1442, 0.2572, 0.2149], ["O", "8f", 0.1456, 0.4985, 0.9608]]}}, "notes_on_the_results": {"notes": ["Through its 6 O, Zr shares edges with 2 Zr, and corners with 6 Si. Through its 4 O, Si shares corners with 3 Zr and 2 Si (Si–O–Si 142°).", "The relaxed crystal is itself among the listed phases, one from Alexandria.", "No moments survive from a start with parallel spins.", "The band gap is indirect, from the zone-boundary point k = (1, 0, 0) to a point near k = (0.4, 0.29, −0.31). The least direct gap lies at a point near k = (0, 0.5, 0). Here k is in the reciprocal axes of the conventional cell."]}, "run_times": {"relaxation_and_ground_state": ["The learned potential PET-MAD, first guess at the structure, which DFT may not use (18 atoms): 14 s on 4 vCPUs (Intel Xeon).", "r²SCAN single point (18 atoms, 45 k-points, spin-polarised): 10 s on 4 vCPUs (AMD EPYC).", "r²SCAN single point (18 atoms, 168 k-points): 7 s on 16 vCPUs (AMD EPYC).", "r²SCAN relaxation (18 atoms, 45 k-points, 6 steps): 7 s on 16 vCPUs (AMD EPYC).", "r²SCAN single point with band energies, 2 runs (18 atoms, 45 k-points): 7 s (bands at 106 k-points) and 13 s (bands at 47 k-points) on 16 vCPUs.", "Together these used 11 vCPU-minutes."]}}